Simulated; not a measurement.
{"formula": "In4As3P", "space_group": "P-43m", "property": "point defect", "of": {"defect": "As on In's site"}, "method": {"name": "HSE06 supercell at one k-point, with the atoms relaxed from where r²SCAN+rVV10 left them after a search in PBEsol, and corrected for its size, with r²SCAN+rVV10's changes of energy in a larger supercell of 96 atoms", "program": "VASP 6.6.1, with our DFT code for the band gap and the permittivities, our DFT code for the step to the valence-band top, and pydefect 0.10.1 for the correction", "known_error": "This sort of defect wasn't checked systematically, but donors' levels deeper than 0.1 eV were 0.3 eV from measured ones on average, and anion vacancies' 0.5 eV; those tests had no larger supercell and no relaxation in the hybrid. Any check of this hybrid's levels against measurement, here or in the notes, used r²SCAN's step from the supercell's highest filled level to the valence-band top. None was repeated with the hybrid's own step, which is used here. That step is calculated in our DFT code, and is taken to be the same in VASP."}, "notes": ["Charges from +2 to −4 were calculated, in a supercell of 48 atoms whose images lie 10.4 Å apart. There, at one mean-value k-point, away from Γ, VASP relaxed 28 defect structures with PBEsol, and then, with r²SCAN+rVV10, the best at each charge that the defect held. A relaxation stops, often at its first step in the second functional, once it is predicted to gain under 4 meV more in the first or 8 meV in the second, and that gain is counted. One that runs out of steps may have up to 50 meV left. The size correction (after Kumagai and Oba) uses a static permittivity of 13.9, from our DFT code's perturbation theory with r²SCAN. That functional gives this crystal a direct gap of only 0.37 eV, so the permittivity is a rough one, from a coarse k-mesh that avoids the points of high symmetry.", "Only the nearest neighbours are listed, so longer bonds may be left out."], "caution": "Some of these results are doubtful; see the notes after them.", "structure": {"cell": {"a": 6.032}, "sites": [["In", "4e", 0.246, 0.246, 0.246], ["As", "3c", 0, 0.5, 0.5], ["P", "1a", 0, 0, 0]], "relaxed_in": "r²SCAN+rVV10", "starting_structure": "an ordered model of a disordered alloy, made by putting other elements into a structure from the Materials Project or the Crystallography Open Database and relaxing it with the learned potential PET-OMat"}, "values": {"host_band_gap_eV": 0.65, "stable_charges": [2, 1, 0], "further_charges_may_be_stable": true, "transition_levels": [{"charges": "+2/+1", "above_valence_band_eV": 0.42, "below_conduction_band_eV": 0.24}, {"charges": "+1/0", "above_valence_band_eV": null, "below_conduction_band_eV": null}], "capture_of_a_carrier": {"charge_before": 1, "captures": "hole", "zero_phonon_line_eV": 0.42, "relaxation_energy_eV": 0.21, "mean_phonon_energy_meV": 25, "huang_rhys_factor": 8.5, "classical_barrier_to_nonradiative_capture_eV": 0.05, "emission_peak_if_radiative_eV": null, "emission_width_at_300_K_eV": null}}, "ground_state": {"method": "r²SCAN+rVV10", "program": "our DFT code", "energy_above_hull_meV_per_atom": 3, "magnetic_order": "none"}, "notes_on_the_results": {"notes": ["VASP then relaxed the perfect cell and seven of the defect's structures in HSE06, on the same lattice but without dispersion forces. The perfect cell's atoms hardly moved. The valence-band top is the perfect cell's highest level, moved by HSE06's own step from its k-point to the true top, and the gap of 0.7 eV is HSE06's by our DFT code. The step from the perfect cell's highest filled level to the valence-band top is 0.62 eV, by two HSE06 runs in our DFT code on r²SCAN+rVV10's structures: the perfect supercell at its one k-point, and the crystal's own cell on a k-mesh. Having only one k-point shifts that level, usually downwards through the exact exchange, and counting the step from it cancels that error.", "With r²SCAN+rVV10, VASP also relaxed the states that are stable or nearly so in a larger supercell, of 96 atoms whose images lie 14.8 Å apart, and corrected them likewise. That changed their energies by +0.03 eV at +2, −0.02 eV at +1 and −0.04 eV at 0. HSE06 wasn't run in that cell, and its energies at those charges are given the same changes.", "As the Fermi level rises through the gap, the defect's charge goes from +2 to +1, then 0. (+2/+1) lies 0.42 eV above the valence-band top and 0.24 eV below the conduction-band bottom. (+1/0) isn't settled: at a charge of 0, a further electron may well be held like the one before it, but this method can't show by how much. It isn't known whether the defect can turn negative.", "Counting from the valence-band top, the study from r²SCAN+rVV10's energies, in the same gap, has (+2/+1) at 0.28 eV; (+1/0) at 0.63 eV.", "At a charge of +2, it has 1 P at 2.38 Å and 3 As at 2.48 Å, where In had 1 P at 2.57 Å and 3 As at 2.63 Å. At a charge of +1, with one unpaired electron and 78% of the atoms' spin on one P and four As, it has 1 P at 2.49 Å and 3 As at 2.56 Å, where In had 1 P at 2.57 Å and 3 As at 2.63 Å.", "The defect's own relaxation in HSE06 gained 0.01 eV at +2, 0.01 eV at +1, 0.00 eV at 0, 0.01 eV at −1, 0.06 eV at −2, 0.01 eV at −3 and 0.01 eV at −4.", "At a charge of +1 the defect can capture a hole from the valence-band top, which frees 0.42 eV. The atoms then move, by 2.1 amu^½ Å in mass-weighted distance, and give 0.21 eV to phonons, so the emission peaks at 0.20 eV. Of that relaxation, 0.04 eV is the correction for the cell's size, mostly for the ions' polarisation beyond it. The motion and its forces are only those within the cell. By the forces that set off that motion, the phonons' mean energy is 25 meV, and so the Huang–Rhys factor is 8.5. That makes the band 0.17 eV wide at half its height in the cold, and 0.26 eV at 300 K. The two states' parabolas cross 0.05 eV up, which is the classical barrier to capture without light. Any error in HSE06's gap passes into these energies. Stiff modes rule the phonons' mean energy, so the Huang–Rhys factor is a lower bound. By these energies so much of what the capture frees goes to phonons that it would hardly give light, so its peak and width are only for information. In our one test, HSE06 put the emission of C in GaN 0.6 eV too low.", "These further numbers aren't settled. By HSE06's own states, at +2, +1, 0, −1, −2, −3 and −4, (+1/0) lies 0.06 eV inside the conduction band.", "Another form of this crystal is 1 meV per atom lower, so this one may be unstable to a distortion that this supercell can't hold.", "The remaining notes are on the crystal's structure and ground state.", "In r²SCAN+rVV10, a gap as narrow as this crystal's is often half the real one, or less."]}, "run_times": {"this_property": ["Our DFT code, r²SCAN single point, 2 runs (8 atoms): 6 s (54 k-points) and 9 s (256 k-points) on 4 vCPUs (AMD EPYC).", "Our DFT code, r²SCAN single point with band energies, 4 runs (8 atoms, 5×5×5 k-mesh): from 6 s (bands at 2 k-points) to 11 s (bands at 4 k-points) on 4 vCPUs (AMD EPYC), summing to 37 s.", "Our DFT code, HSE06 single point with band energies (8 atoms, 5×5×5 k-mesh, bands at 2 k-points): 53 s on 16 vCPUs (AMD EPYC).", "Our DFT code, r²SCAN DFPT permittivity and Born charges with their ground state (8 atoms, 54 k-points): 2.2 min on 4 vCPUs (AMD EPYC).", "Our DFT code, r²SCAN DFPT Γ-point phonons with their ground state (8 atoms, 54 k-points): 11 min on 4 vCPUs (AMD EPYC).", "pydefect, finite-size charge corrections, 39 runs: 1 to 3 s each on 4 vCPUs, summing to 79 s.", "Our DFT code, HSE06 single point of the perfect supercell for the step to the valence-band top (48 atoms, 1 k-point): 12 s on 16 vCPUs (Intel Xeon).", "Our DFT code, HSE06 single point with band edges for the step to the valence-band top (8 atoms, 64 k-points): 10 s on 16 vCPUs (Intel Xeon).", "Its runs, timed or not, include those on the perfect crystal, and the semilocal search for the defect's structures."]}}